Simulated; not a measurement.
{"formula": "SrEr2S4", "space_group": "Pnma", "property": "refractive index and optical absorption", "method": {"name": "r²SCAN by independent particles, moved to HSE06's gap, without excitons, local fields, phonons or spin–orbit coupling", "program": "our DFT code"}, "notes": ["The 4f electrons of Er are held in the core, so every transition from or to them is missing, and the real crystal can absorb light below these onsets.", "The onsets share the error of HSE06's gap. In our tests on six semiconductors with 4f electrons in the core, HSE06's gap was narrower than the measured one, mostly an edge of absorption, by 0.35 eV on average and by up to 0.6.", "The remaining notes are on the crystal's structure and ground state.", "Er is calculated as trivalent, with its 4f electrons held in the core, so their moment and levels are left out. Its PAW file is pslibrary's, regenerated with an added f projector that was set by agreement with VASP.", "The gap in r²SCAN is usually too narrow, but the 4f levels that are left out, above all Pr's and Tb's, can really lie inside a wide gap, and make the real one narrower still."], "values": {"refractive_index_at_long_wavelengths": 2.33, "electronic_permittivity": 5.43, "refractive_index_at_589_nm": 2.44, "refractive_index_at_589_nm_by_polarisation": {"along a": 2.41, "along b": 2.47, "along c": 2.46}, "birefringence_at_long_wavelengths": 0.05, "birefringence_at_589_nm": 0.063, "abbe_number": null, "onset_of_direct_absorption_at_1_per_μm_eV": 3.52, "onset_above_band_gap_eV": 0.81, "onset_of_direct_absorption_at_10_per_μm_eV": 4.1, "direct_absorption_at_589_nm_per_μm": 0, "efficiency_of_an_ideal_solar_cell_0.5_μm_thick_by_direct_absorption_percent": 1.7}, "structure": {"cell": {"a": 11.975, "b": 3.95, "c": 14.222}, "sites": [["Sr", "4c", 0.2412, 0.25, 0.1627], ["Er", "4c", 0.0649, 0.25, 0.3895], ["Er", "4c", 0.0819, 0.25, 0.8999], ["S", "4c", 0.0867, 0.25, 0.5773], ["S", "4c", 0.2941, 0.25, 0.8288], ["S", "4c", 0.3722, 0.25, 0.5276], ["S", "4c", 0.475, 0.25, 0.2841]], "relaxed_in": "r²SCAN", "starting_structure": "a calculated one from the Materials Project"}, "ground_state": {"method": "r²SCAN", "program": "our DFT code", "energy_above_hull_meV_per_atom": 0, "magnetic_order_without_4f_moments": "none"}, "notes_on_the_results": {"notes": ["Every transition is moved up by 0.51 eV, which makes the least direct gap 2.72 eV, as in HSE06. That is also its band gap.", "The transition across r²SCAN's least direct gap, at Γ, is forbidden or nearly so: its Kane energy 2|p|²/m is under 0.01 eV. The first transition at that point whose mean Kane energy is 1 eV or more lies 0.99 eV higher.", "Direct absorption that is under 1 per μm, but can still matter in a thick piece, begins at the least direct gap of 2.72 eV.", "Some polarisation reaches 1 per μm at 3.33 eV, and at 3.64 eV all of them do, a spread of 0.31 eV. By axis, it is first reached at 3.55 eV along a, 3.64 eV along b and 3.33 eV along c.", "Up to 10 eV, the mean ε₂, smoothed, has peaks of 7.9 at 4.9 eV and 7.9 at 7.2 eV.", "The mean index rises by 0.0938 from 656 to 486 nm, for an Abbe number of 15.4, which doesn't count, since the crystal absorbs at or near those wavelengths.", "Sunlight (AM1.5G) offers 3.8 mA/cm² above the band gap of 2.72 eV, of which a film 500 nm thick on a mirror, with no reflection at its front, absorbs 0.8. With only the radiative loss of a perfect absorber with that gap, a film's efficiency would be 1.7%."], "on_the_method": {"known_error": "We have no test with 4f electrons held in the core, and in our tests on 54 other crystals with direct gaps over 1.2 eV, it missed the refractive index measured below the gap by 3% on average."}}, "run_times": {"this_property": ["Our DFT code, HSE06 single point with band energies (28 atoms, 12 k-points, bands at 2 k-points): 3.1 min on 32 vCPUs (AMD EPYC).", "Our DFT code, r²SCAN single point with independent-particle optics (28 atoms, 24 k-points, 183 empty bands): 6.2 min on 16 vCPUs (AMD EPYC).", "Our DFT code, r²SCAN single point with independent-particle optics (28 atoms, 24 k-points, 1 k-point for the optics, 108 empty bands): 59 s on 4 vCPUs (AMD EPYC).", "Together these used 3.4 vCPU-hours."]}}